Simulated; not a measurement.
{"property": "hyperfine couplings of a paramagnetic defect, as ESR and ENDOR would see them", "host": "α-quartz SiO₂", "formula": "SiO2", "defect": "B on a site of Si next to C on a site of O", "symbol": "B_Si–C_O", "charge": 0, "spin_S": "1/2", "method": "Every coupling is calculated by DFT, and not measured, in the plane-wave PAW program VASP 6.6.1 (a patched build), with the tensors as in Szász, Hornos, Marsman and Gali (Phys. Rev. B 88, 075202). Each is under its method's name: the screened hybrid HSE06; DD-PBE0, an unscreened hybrid with a share of 1/ε∞ = 0.417 of exact exchange (with ε∞ from r²SCAN in our DFT code); the meta-GGA r²SCAN; or the GGA PBEsol. With less exact exchange a trapped carrier tends to spread further. The cell has 144 sites, on r²SCAN's lattice from our DFT code, with the Γ point alone, a cutoff of 400 eV and the PAW files B, C, O and Si_GW. The starting structure and the spin came from an earlier search over sites, shapes and spins, in r²SCAN and HSE06 in our DFT code. HSE06 relaxed it at that spin, aiming at forces under 0.05 eV/Å. Each method was then made self-consistent at that one structure and spin, from HSE06's orbitals. The contact term includes VASP's perturbative term for the core's polarisation at B, C and O, which VASP finds with a GGA's potential in every method. It leaves out the frozen core's polarisation at Si. The calculation is scalar-relativistic, with no spin–orbit coupling, and so has no g shift and no orbital term. It has no vibrations either. Nuclear spins, moments and abundances are from EasySpin's table, after Stone (IAEA INDC(NDS)-0658 and 0650).", "lab_check": "For nuclei other than transition-metal guests' own, the method passed its check against 73 measured couplings of 45 centres: HSE06's median error in a coupling's size was 7%, with 65 within 30%. DD-PBE0's was 7%, r²SCAN's 10% and PBEsol's 19%. HSE06's median error in 16 measured quadrupole couplings' sizes was 8%, and 58 of 71 centres had the point group of their source's model. Signs weren't checked, and many of the measured values were read from abstracts or from others' tables. Another 8 measured centres have no finished calculation.", "known_error": "In tests in HSE06 on a few centres, the largest coupling of the atom with the most spin changed by up to 7% in a cell twice as large (5 centres, in SiC, AlN, Si₃N₄ and HfO₂), by up to 3% with a higher cutoff and finer grids (9 centres), and by under 1% when relaxed further (10). In the first two of those tests, weaker couplings changed by up to 11% and 6%. All of those were at the Γ point. For five more centres in smaller cells of InGaZnO₄, In₂O₃ and ZnO, three of them at a mean-value point, the higher cutoff and finer grids changed none by over 4%. In narrower gaps the spin reaches further, and the errors are larger: for Se⁺ in Si, in PBEsol, 512 sites on a mesh changed the nearest Si's coupling by about 20%, and a weaker one by over a factor of two. Each PAW file was tested on a few small radicals or free ions, against all-electron X2C in PySCF in the same functional, with the coupling's operator by our own code. Each isotope below has VASP's error in a for the worst test with s-like spin, and for the worst with pure p or d spin, whose a comes from polarisation alone, where there was such a test. Those errors are percentages of the all-electron HSE06 value, and a positive one lies on the side away from zero. With p or d spin, much of r²SCAN's and PBEsol's difference from HSE06 in a is this error in the core's treatment, so b and the atoms' spins compare the functionals more fairly. The field gradients weren't tested in that way. Quadrupole couplings of B, Zn, Ga, Ge and In may be somewhat off. Searching 61 defects again, with three times the random moves, found a lower state at 7 of their 183 stable charges (4%).", "definitions": "Couplings are for H = S·A·I, with the state's whole spin S, and include the sign of the isotope's magnetic moment. The isotropic part a is the contact term. The axial part b is half of the dipolar principal value of largest size, so an axial tensor has a + 2b along its axis and a − b across it. At g = 2, 28.0 MHz splits a line by 1 mT. Vzz is the electric field gradient's principal value of largest size, and η is |Vxx − Vyy|/|Vzz|. In the methods other than HSE06, b and Vzz are from the principal values whose axes lie nearest to HSE06's. An atom's spin is the net spin, in electrons, of all the space that is nearer to it than to any other atom, so a vacancy's is shared among its neighbours. The parts by angular momentum are those within its PAW sphere, which misses much of a diffuse orbital and can take in some of a neighbour's. Places are in Å from the defect's middle. They and the axes are in the Cartesian frame of the primitive cell below. A small v is a vacancy.", "structure_in_HSE06": {"in_words": "One C lies between the sites, with 1 O at 1.38 Å, 1 B at 1.55 Å and 1 Si at 1.85 Å. One B lies 0.54 Å from a 4-fold site of Si, with 2 O at 1.35 to 1.36 Å and 1 C at 1.55 Å. A 2-fold site of O is empty, 1.18 Å from the C and 1.85 Å from the B. Those two atoms are 1.55 Å apart.", "atoms_as_element_x_y_z_spin": ["C -0.07 -0.31 -0.60 0.74", "B 0.31 -0.51 0.89 0.01", "O 1.63 -0.47 1.17 0.02", "O -0.61 -0.88 1.82 0.02", "O 0.27 -1.45 -1.29 0.12", "Si -0.98 1.06 -1.47 0.03", "O -1.68 2.08 -0.43 0.00"]}, "spin_on_all_atoms_by_element": {"HSE06": {"B": 0.01, "C": 0.74, "O": 0.21, "Si": 0.04}, "DD-PBE0": {"B": 0.01, "C": 0.76, "O": 0.19, "Si": 0.04}, "r²SCAN": {"B": 0.01, "C": 0.74, "O": 0.21, "Si": 0.04}, "PBEsol": {"B": 0.01, "C": 0.69, "O": 0.24, "Si": 0.06}}, "isotopes": {"¹³C": {"I": "1/2", "γ/2π_MHz/T": 10.708, "natural_abundance_percent": 1.07, "tests_on_radicals": {"with s-like spin": {"all_electron_a_in_HSE06_MHz": 288, "VASP's_error_percent": {"HSE06": 1, "r²SCAN": 9, "PBEsol": 5}}, "with pure p spin": {"all_electron_a_in_HSE06_MHz": 83.2, "VASP's_error_percent": {"HSE06": 5, "r²SCAN": 40, "PBEsol": 19}}, "VASP's_error_in_b_in_HSE06_percent": 3}}, "¹¹B": {"I": "3/2", "γ/2π_MHz/T": 13.663, "Q_barn": 0.04059, "natural_abundance_percent": 80.1, "tests_on_radicals": {"with s-like spin": {"all_electron_a_in_HSE06_MHz": 375, "VASP's_error_percent": {"HSE06": 1, "r²SCAN": 2, "PBEsol": 4}}, "with pure p spin": {"all_electron_a_in_HSE06_MHz": -22.0, "VASP's_error_percent": {"HSE06": 99, "r²SCAN": -81, "PBEsol": 5}}, "VASP's_error_in_b_in_HSE06_percent": 2}}, "²⁹Si": {"I": "1/2", "γ/2π_MHz/T": -8.465, "natural_abundance_percent": 4.6832, "tests_on_radicals": {"with s-like spin": {"all_electron_a_in_HSE06_MHz": -416, "VASP's_error_percent": {"HSE06": 1, "r²SCAN": -5, "PBEsol": 2}}, "with pure p spin": {"all_electron_a_in_HSE06_MHz": -145, "VASP's_error_percent": {"HSE06": 3, "r²SCAN": -15, "PBEsol": 8}}, "VASP's_error_in_b_in_HSE06_percent": -1}}, "¹⁷O": {"I": "5/2", "γ/2π_MHz/T": -5.774, "Q_barn": -0.0256, "natural_abundance_percent": 0.038, "tests_on_radicals": {"with s-like spin": {"all_electron_a_in_HSE06_MHz": -275, "VASP's_error_percent": {"HSE06": 3, "r²SCAN": 15, "PBEsol": 6}}, "with pure p spin": {"all_electron_a_in_HSE06_MHz": -58.8, "VASP's_error_percent": {"HSE06": 5, "r²SCAN": 69, "PBEsol": 19}}, "VASP's_error_in_b_in_HSE06_percent": 2}}}, "about_the_shells": "No symmetry was imposed on the runs. The approximate point group has those of the crystal's operations that keep the nearby atoms within 0.07 Å (0.2 Å in a flexible network, if its bonds match), and the main spins and their couplings within 15%, in HSE06 or on a mesh if one was run. Spins and tensors are averaged over it, since the supercell and its k-point often have less symmetry than the defect. Where they split like nuclei by more than that, the group found is too low. A shell is the nuclei of one element that lie about as far from the defect's middle and whose principal values match within about 5% of the largest, by symmetry or by chance. Its values are their mean, and its place, neighbours and axis are those of one of them. Only the defect's own atoms, those with the most spin and the most strongly coupled are given, and none that lies nearly as close to the defect's image in the next cell. The values are for one frozen structure, whose spin can be gathered on fewer atoms than ESR finds. A real centre that hops or tunnels between like distortions shows their average, and one on another of the host's sites may differ.", "approximate_point_group": "C1", "shells": [{"nucleus": "¹³C", "count": 1, "role": "the defect's own and the one with the most spin in HSE06", "place_Å": "-0.07 -0.31 -0.60", "neighbours": "1 O at 1.38 Å, 1 B at 1.55 Å and 1 Si at 1.85 Å", "spin_on_each_atom": {"HSE06": 0.738, "DD-PBE0": 0.761, "r²SCAN": 0.738, "PBEsol": 0.69}, "spin_in_its_sphere_in_HSE06": {"s": 0.024, "p": 0.383}, "isotropic_a_MHz": {"HSE06": 77.8, "DD-PBE0": 93.6, "r²SCAN": 133, "PBEsol": 50.2}, "core's_part_of_a_in_HSE06_MHz": -84.2, "axial_b_MHz": {"HSE06": 72.8, "DD-PBE0": 74.2, "r²SCAN": 75.2, "PBEsol": 67.5}, "principal_values_in_HSE06_MHz": [223, 6.38, 3.75], "axis_of_b_in_HSE06": "0.90 0.41 -0.18"}, {"nucleus": "¹¹B", "count": 1, "role": "the defect's own", "place_Å": "0.31 -0.51 0.89", "from_the_nearest_atom_with_the_most_spin_Å": 1.55, "neighbours": "2 O at 1.35 to 1.36 Å and 1 C at 1.55 Å", "spin_on_each_atom": {"HSE06": 0.011, "DD-PBE0": 0.009, "r²SCAN": 0.006, "PBEsol": 0.015}, "spin_in_its_sphere_in_HSE06": {"s": -0.006, "p": -0.008}, "isotropic_a_MHz": {"HSE06": -33.9, "DD-PBE0": -37.7, "r²SCAN": -37.3, "PBEsol": -27.5}, "core's_part_of_a_in_HSE06_MHz": 0.87, "axial_b_MHz": {"HSE06": 1.87, "DD-PBE0": 1.85, "r²SCAN": 1.8, "PBEsol": 1.87}, "principal_values_in_HSE06_MHz": [-37.4, -34.0, -30.1], "quadrupole_coupling_eQVzz/h_MHz": {"HSE06": 4.1, "DD-PBE0": 4.25, "r²SCAN": 4.1, "PBEsol": 3.78}, "η_in_HSE06": 0.35}, {"nucleus": "²⁹Si", "count": 1, "place_Å": "-0.98 1.06 -1.47", "from_the_nearest_atom_with_the_most_spin_Å": 1.85, "neighbours": "3 O at 1.62 to 1.63 Å and 1 C at 1.85 Å", "spin_on_each_atom": {"HSE06": 0.032, "DD-PBE0": 0.029, "r²SCAN": 0.028, "PBEsol": 0.038}, "spin_in_its_sphere_in_HSE06": {"s": -0.006, "p": -0.001, "d": 0.011}, "isotropic_a_MHz": {"HSE06": 55.4, "DD-PBE0": 62.5, "r²SCAN": 58.8, "PBEsol": 44.4}, "axial_b_MHz": {"HSE06": -3.33, "DD-PBE0": -3.3, "r²SCAN": -3.4, "PBEsol": -3.44}, "principal_values_in_HSE06_MHz": [60.2, 57.2, 48.7], "axis_of_b_in_HSE06": "0.77 0.53 -0.35"}, {"nucleus": "¹⁷O", "count": 1, "place_Å": "0.27 -1.45 -1.29", "from_the_nearest_atom_with_the_most_spin_Å": 1.38, "neighbours": "1 C at 1.38 Å and 1 Si at 1.63 Å", "spin_on_each_atom": {"HSE06": 0.117, "DD-PBE0": 0.108, "r²SCAN": 0.117, "PBEsol": 0.131}, "spin_in_its_sphere_in_HSE06": {"s": 0.002, "p": 0.086}, "isotropic_a_MHz": {"HSE06": -15.9, "DD-PBE0": -19.1, "r²SCAN": -29.6, "PBEsol": -7.58}, "core's_part_of_a_in_HSE06_MHz": 16.4, "axial_b_MHz": {"HSE06": -21.5, "DD-PBE0": -20.7, "r²SCAN": -20.9, "PBEsol": -22.7}, "principal_values_in_HSE06_MHz": [-58.9, 6.0, 5.13], "axis_of_b_in_HSE06": "0.86 0.45 -0.25", "quadrupole_coupling_eQVzz/h_MHz": {"HSE06": -9.66, "DD-PBE0": -9.87, "r²SCAN": -9.55, "PBEsol": -9.09}, "η_in_HSE06": 0.23}, {"nucleus": "¹⁷O", "count": 1, "place_Å": "1.63 -0.47 1.17", "from_the_nearest_atom_with_the_most_spin_Å": 2.46, "neighbours": "1 B at 1.35 Å and 1 Si at 1.61 Å", "spin_on_each_atom": {"HSE06": 0.016, "DD-PBE0": 0.015, "r²SCAN": 0.017, "PBEsol": 0.018}, "spin_in_its_sphere_in_HSE06": {"s": 0.002, "p": 0.01}, "isotropic_a_MHz": {"HSE06": -21.7, "DD-PBE0": -21.5, "r²SCAN": -23.2, "PBEsol": -22.3}, "core's_part_of_a_in_HSE06_MHz": 1.31, "axial_b_MHz": {"HSE06": -2.2, "DD-PBE0": -2.12, "r²SCAN": -2.41, "PBEsol": -2.38}, "principal_values_in_HSE06_MHz": [-26.2, -19.9, -19.2], "axis_of_b_in_HSE06": "0.39 -0.54 0.75", "quadrupole_coupling_eQVzz/h_MHz": {"HSE06": -5.3, "DD-PBE0": -5.43, "r²SCAN": -5.08, "PBEsol": -4.95}, "η_in_HSE06": 0.57}, {"nucleus": "¹⁷O", "count": 1, "place_Å": "-0.61 -0.88 1.82", "from_the_nearest_atom_with_the_most_spin_Å": 2.55, "neighbours": "1 B at 1.36 Å and 1 Si at 1.62 Å", "spin_on_each_atom": {"HSE06": 0.019, "DD-PBE0": 0.018, "r²SCAN": 0.021, "PBEsol": 0.022}, "spin_in_its_sphere_in_HSE06": {"s": 0.001, "p": 0.014}, "isotropic_a_MHz": {"HSE06": -8.52, "DD-PBE0": -9.21, "r²SCAN": -8.79, "PBEsol": -7.57}, "core's_part_of_a_in_HSE06_MHz": 2.5, "axial_b_MHz": {"HSE06": -3.46, "DD-PBE0": -3.3, "r²SCAN": -3.79, "PBEsol": -3.79}, "principal_values_in_HSE06_MHz": [-15.4, -5.22, -4.91], "axis_of_b_in_HSE06": "0.13 0.05 0.99", "quadrupole_coupling_eQVzz/h_MHz": {"HSE06": -5.31, "DD-PBE0": -5.44, "r²SCAN": -5.07, "PBEsol": -4.97}, "η_in_HSE06": 0.6}, {"nucleus": "¹⁷O", "count": 1, "place_Å": "-0.06 1.94 -2.48", "from_the_nearest_atom_with_the_most_spin_Å": 2.93, "neighbours": "2 Si at 1.61 to 1.63 Å", "spin_on_each_atom": {"HSE06": 0.012, "DD-PBE0": 0.011, "r²SCAN": 0.013, "PBEsol": 0.014}, "spin_in_its_sphere_in_HSE06": {"s": 0.001, "p": 0.007}, "isotropic_a_MHz": {"HSE06": -10.2, "DD-PBE0": -9.62, "r²SCAN": -11.3, "PBEsol": -11.3}, "core's_part_of_a_in_HSE06_MHz": 1.0, "axial_b_MHz": {"HSE06": -1.68, "DD-PBE0": -1.59, "r²SCAN": -1.9, "PBEsol": -1.87}, "principal_values_in_HSE06_MHz": [-13.6, -8.6, -8.41], "axis_of_b_in_HSE06": "0.47 -0.55 0.69", "quadrupole_coupling_eQVzz/h_MHz": {"HSE06": -5.69, "DD-PBE0": -5.79, "r²SCAN": -5.44, "PBEsol": -5.38}, "η_in_HSE06": 0.11}, {"nucleus": "¹⁷O", "count": 1, "place_Å": "-2.15 0.35 -2.33", "from_the_nearest_atom_with_the_most_spin_Å": 2.79, "neighbours": "2 Si at 1.61 to 1.62 Å", "spin_on_each_atom": {"HSE06": 0.015, "DD-PBE0": 0.014, "r²SCAN": 0.017, "PBEsol": 0.018}, "spin_in_its_sphere_in_HSE06": {"s": 0.001, "p": 0.01}, "isotropic_a_MHz": {"HSE06": -5.6, "DD-PBE0": -5.77, "r²SCAN": -6.43, "PBEsol": -5.29}, "core's_part_of_a_in_HSE06_MHz": 1.78, "axial_b_MHz": {"HSE06": -2.63, "DD-PBE0": -2.49, "r²SCAN": -3.02, "PBEsol": -2.93}, "principal_values_in_HSE06_MHz": [-10.9, -2.99, -2.95], "axis_of_b_in_HSE06": "0.34 -0.45 0.83", "quadrupole_coupling_eQVzz/h_MHz": {"HSE06": -4.72, "DD-PBE0": -4.82, "r²SCAN": -4.47, "PBEsol": -4.44}, "η_in_HSE06": 0.42}], "agreement_between_methods": {"about": "Each is against HSE06. The overlap is 1 − Σ|s − s′|/Σ(|s| + |s′|) over all atoms, and is 1 where their spins are the same. The counts and the mean are over the shells above that have a principal value of 5 MHz or more in HSE06, and the mean is of the changes' sizes, in the principal value whose axis lies nearest to that of HSE06's largest.", "DD-PBE0": {"overlap_of_the_atoms'_spins": 0.98, "shells_with_the_same_sign_of_a": "8 of 8", "same_strongest_shell": true, "mean_change_in_the_largest_principal_value_percent": 6}, "r²SCAN": {"overlap_of_the_atoms'_spins": 0.99, "shells_with_the_same_sign_of_a": "8 of 8", "same_strongest_shell": true, "mean_change_in_the_largest_principal_value_percent": 13}, "PBEsol": {"overlap_of_the_atoms'_spins": 0.95, "shells_with_the_same_sign_of_a": "8 of 8", "same_strongest_shell": true, "mean_change_in_the_largest_principal_value_percent": 10}}, "host_crystal": {"space_group": "P3_221", "primitive_cell_Å": ["4.9192 0.0000 0.0000", "-2.4596 4.2602 0.0000", "0.0000 0.0000 5.4160"], "supercell_matrix": [[-2, 1, 0], [-2, -3, 0], [2, 1, 2]], "nearest_image_Å": 13}, "run_times": ["a rough start in PBEsol or PBEsol+U, an HSE06 relaxation, and the couplings in HSE06 and then in the three other methods, in VASP (144 atoms): 4,870 s on 16 vCPUs (AMD EPYC)."]}